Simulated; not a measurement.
{"series": "The resistivity of foreign atoms on the Si site 8h of W5Si3", "what_changes": "the foreign element", "about": "These values are gathered from the members' own records, and the series may have further members that aren't given here. A pair of members is compared in the methods that have both. The methods disagree on it if two put it in opposite orders, each by more than any stated margin, and it's otherwise too close to tell if one is within that margin. Signs are counted likewise. A percentage is null where the mean size is within the margin. Agreement between methods doesn't show that they're right.", "quantities": [{"quantity": "the added resistivity in the dilute limit, in µΩ·cm per at.%, as a mean over directions", "methods_and_checks": ["The cold residual resistivity of a lone relaxed defect, by plane-wave PAW DFT, with no spin–orbit coupling. This method passed its lab check on elemental metals. The main method differed from the measured residual resistivities of 67 solutes and vacancies, in 12 elemental metals, by 30% on average, where our limit for passing is 35%. The 6 vacancies were off by a factor of 1.6 on average (5 too high), and the 12 solutes in cobalt by a factor of 1.6 on average (11 too low). The worst was a magnetic solute, too low by a factor of 4.9 in r²SCAN, but within a quarter in three other functionals. The main method differed from 6 less certain values, among them Ru's only two, by a factor of 2.3 on average. We found no measurement for Rh, Ir or a compound."], "members": [{"member": "C bound to a vacancy on the Si site 8h", "note": "Spin–orbit coupling, which these values lack, raises the small cell's by 29%.", "r²SCAN": 41.8, "PBEsol": 40.5, "RPBE": 41.2, "LAK": 40.4}, {"member": "N bound to a vacancy on the Si site 8h", "note": "Spin–orbit coupling, which these values lack, raises the small cell's by 24%. In r²SCAN it's only metastable, since the same atoms are 0.77 eV lower as a pair: N at a vacancy of W, near W on the Si site 8h. Another form lies within 0.04 eV, and may be the real one.", "r²SCAN": 50.7, "PBEsol": 50.4, "RPBE": 50.8, "LAK": 49.7}, {"member": "O bound to a vacancy on the Si site 8h", "note": "Spin–orbit coupling, which these values lack, raises the small cell's by 30%. In r²SCAN it's only metastable, since the same atoms are 0.50 eV lower as a pair: O at a vacancy of W, near W on the Si site 8h. Another form lies within 0.04 eV, and may be the real one.", "r²SCAN": 38.3, "PBEsol": 37.9, "RPBE": 38.4, "LAK": 37.5}, {"member": "Cl", "note": "Spin–orbit coupling, which these values lack, raises the small cell's by 28%. In r²SCAN it's only metastable, since the same atoms are 0.22 eV lower as a pair: Cl at a vacancy of W, near W on the Si site 8h.", "r²SCAN": 40.0, "PBEsol": 39.3, "RPBE": 40.0, "LAK": 38.9}], "agreement": {"margin": 0.1, "all methods": {"on_each_member's_sign": {"agree": 4, "disagree": 0}, "on_each_pair's_order": {"agree": 6, "disagree": 0}}, "PBEsol against r²SCAN": {"on_each_member's_sign": {"agree": 4, "disagree": 0}, "on_each_pair's_order": {"agree": 6, "disagree": 0}, "mean_difference": -0.675, "mean_absolute_difference_as_percent_of_the_mean_size": 1.6, "mean_absolute_difference_in_changes_between_members_as_percent_of_their_mean_size": 8.5}, "RPBE against r²SCAN": {"on_each_member's_sign": {"agree": 4, "disagree": 0}, "on_each_pair's_order": {"agree": 6, "disagree": 0}, "mean_difference": -0.1, "mean_absolute_difference_as_percent_of_the_mean_size": 0.5, "mean_absolute_difference_in_changes_between_members_as_percent_of_their_mean_size": 5.6}, "LAK against r²SCAN": {"on_each_member's_sign": {"agree": 4, "disagree": 0}, "on_each_pair's_order": {"agree": 6, "disagree": 0}, "mean_difference": -1.07, "mean_absolute_difference_as_percent_of_the_mean_size": 2.5, "mean_absolute_difference_in_changes_between_members_as_percent_of_their_mean_size": 4.9}}}]}